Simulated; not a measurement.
{"formula": "C12H24Cl4CuN6O8S2", "space_group": "P-1", "property": "band gap", "method": {"name": "HSE06, without phonons or spin–orbit coupling", "program": "dft", "known_error": "In our tests on nine magnetic oxides of copper, HSE06's gap was always wider than the measured one, by 1.4 eV on average."}, "notes": ["The least direct gap is taken within one spin.", "Excitations within a partly filled d shell can absorb light far below this gap.", "Coordinates of k are in the reciprocal axes of the conventional cell.", "The remaining notes are on the crystal's structure and ground state.", "r²SCAN+rVV10 can choose the wrong magnetic order, or give one to a crystal that really has none."], "caution": "The crystal's structure or ground state is in some doubt; see the notes after the results.", "values": {"band_gap_eV": 3.19, "gap_type": "between opposite spins", "valence_top_at": "zone-boundary point k = (0, 0, 0.5)", "conduction_bottom_at": "zone-boundary point k = (0, 0.5, −0.5)", "least_direct_gap_eV": 3.23, "least_direct_gap_at": "zone-boundary point k = (0.5, 0, −0.5)", "sizes_of_the_largest_moments_within_atomic_spheres_μB": {"Cu": 0.72}}, "structure": {"cell": {"a": 7.261, "b": 7.187, "c": 12.534, "alpha": 97.1, "beta": 93.88, "gamma": 118.1}, "sites": [["N", "2i", 0.1009, 0.2879, 0.9526], ["N", "2i", 0.3055, 0.0899, 0.0464], ["N", "2i", 0.3734, 0.1925, 0.3215], ["H", "2i", -0.0094, 0.297, 0.902], ["H", "2i", 0.0425, 0.3375, 0.1926], ["H", "2i", 0.1394, 0.8896, 0.7978], ["H", "2i", 0.1414, 0.4002, 0.0207], ["H", "2i", 0.1176, 0.1898, 0.4632], ["H", "2i", 0.2328, 0.3332, 0.9155], ["H", "2i", 0.1868, 0.6806, 0.3705], ["H", "2i", 0.2425, 0.1914, 0.2866], ["H", "2i", 0.3394, 0.0017, 0.0939], ["H", "2i", 0.3759, 0.2444, 0.0872], ["H", "2i", 0.374, 0.0907, 0.9778], ["H", "2i", 0.4916, 0.2203, 0.2774], ["Cu", "1a", 0, 0, 0], ["C", "2i", 0.2701, 0.2169, 0.4987], ["C", "2i", 0.3149, 0.2421, 0.6099], ["C", "2i", 0.3392, 0.7085, 0.4064], ["C", "2i", 0.3836, 0.7337, 0.5176], ["C", "2i", 0.4192, 0.2257, 0.4307], ["C", "2i", 0.49, 0.7214, 0.3401], ["O", "2i", -0.0075, 0.8112, 0.8085], ["O", "2i", 0.2037, 0.6284, 0.1781], ["O", "2i", 0.444, 0.0827, 0.8271], ["O", "2i", 0.4863, 0.5485, 0.1427], ["S", "2i", 0.4315, 0.7022, 0.1993], ["Cl", "2i", 0.1163, 0.22, 0.6852], ["Cl", "2i", 0.192, 0.7145, 0.5977]], "relaxed_in": "r²SCAN+rVV10", "starting_structure": "a measured one from the Crystallography Open Database"}, "ground_state": {"method": "r²SCAN+rVV10", "program": "dft", "energy_above_hull_meV_per_atom": 207, "band_gap_eV": 1.69, "magnetic_order": "ferromagnetic", "kind_of_order_is_decided_in_this_method": false}, "notes_on_the_results": {"notes": ["The valence top is in the majority spin, and the conduction bottom in the other.", "The remaining notes are on the crystal's structure and ground state.", "Its volume ends 5% smaller than in the measured structure from which it began. The calculation leaves out thermal and zero-point expansion.", "The magnetic order is undecided, since the lowest states are too close to rank with confidence. The spins lie 7.2 Å or more apart and hardly couple, so they would be paramagnetic at all but the lowest temperatures.", "The gap depends on the order: in r²SCAN+rVV10 and on the same k-points, another state, with opposed spins and no net moment, has a gap that is 0.06 eV wider."]}, "run_times": {"this_property": ["HSE06 single point with band energies (57 atoms, 18 k-points, bands at 7 k-points, spin-polarised): 62 s on 32 vCPUs (AMD EPYC)."]}}